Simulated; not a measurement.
{"title": "Co-reactant's ligand exchange, on α-cristobalite SiO₂(101) with 4.9 single silanols per nm²: first TaCl₅ binds at O–H and loses Cl as HCl; and in this step H₂O replaces the grafted group's Cl with OH, releasing HCl", "sort": "co-reactant's ligand exchange", "process": "Steps of this sort occur in a co-reactant's half-cycle of atomic layer deposition. These molecules and this surface are one of many combinations that were calculated for comparison, and need not be a working process.", "equation": "O–TaCl₄* + H₂O → O–TaCl₃(OH)* + HCl", "notation": "A star marks what is bound to the surface. The atoms before a grafted atom count the surface's hydrogens that its ligands have taken, and it may be bonded to more.", "surface": "α-cristobalite SiO₂(101) with 4.9 single silanols per nm², carrying the product of O–H* + TaCl₅ → O–TaCl₄* + HCl. Its Ta atom is bonded to one O and one OH of the face's own", "molecules": ["TaCl₅, tantalum pentachloride", "H₂O, water", "HCl, hydrogen chloride"], "series": [{"series": "on several surfaces: first TaCl₅ binds at X–H and loses Cl as HCl; and in this step H₂O replaces the grafted group's Cl with OH, releasing HCl", "what_changes": "the surface", "here": "α-cristobalite SiO₂(101) with 4.9 single silanols per nm²"}, {"series": "on α-cristobalite SiO₂(101) with 4.9 single silanols per nm²: first MCl₅ binds at O–H and loses Cl as HCl; and in this step H₂O replaces the grafted group's Cl with OH, releasing HCl", "what_changes": "the central atom M", "here": "Ta"}, {"series": "on α-cristobalite SiO₂(101) with 4.9 single silanols per nm²: first TaL₅ binds at O–H and loses L as HL; and in this step H₂O replaces the grafted group's L with OH, releasing HL", "what_changes": "the ligand L", "here": "Cl"}, {"series": "on α-cristobalite SiO₂(101) with 4.9 single silanols per nm²: first TaCl₅ binds at O–H and loses Cl as HCl; and in this step HY replaces the grafted group's Cl with Y, releasing HCl", "what_changes": "the molecule HY", "here": "H₂O"}, {"series": "on α-cristobalite SiO₂(101) with 4.9 single silanols per nm²: first TaCl₅ binds at O–H and loses Cl as HCl; and in this step H₂O replaces the grafted group's Cl with OH, releasing HCl, with or without a helper, whose own adsorption counts in energies from the gas", "what_changes": "the helping molecule", "here": "none"}, {"series": "on α-cristobalite SiO₂(101) with 4.9 single silanols per nm²: H₂O replaces one Cl of grafted TaCl₅ after another", "what_changes": "the number of ligands already replaced", "here": 0}], "method": {"slab": "The slab was cut from the bulk crystal, with two sheets of tetrahedra. Its lowest layers are held at the bulk's places, and their cut bonds are capped with H. Its top was annealed with the learned potential PET-MAD-S 1.6, and r²SCAN+rVV10 then chose among several forms. The cell has r²SCAN+rVV10's own lattice constants. For this record DFT relaxed all but the 40 held atoms of the slab's 116 (TaSi₃₂H₁₅O₆₄Cl₄), in a periodic cell of 12.86 by 12.86 Å at 99° (1.63 nm²) that is 25 Å high.", "dft": "Plane-wave PAW DFT in our DFT code, with a cutoff of 540 eV (around which the plane waves fade out), the Γ point alone, Gaussian smearing of 0.01 eV and a dipole correction. Each gas is one molecule in a box, at the same cutoff. Structures were converged on r²SCAN+rVV10's own forces, to 0.03 eV/Å unless a doubt says otherwise, by our optimiser, in which a learned potential only chooses the next point. Each energy is then a single point with a search for lower electronic states, magnetic ones included. The values in HSE06-D3(BJ), rev-vdW-DF2, RPBE and ωB97M-V are such single points on r²SCAN+rVV10's structures, and not those methods' own minima or saddles. RPBE has no dispersion term, so can put a state that dispersion binds, as it does a large adsorbed molecule, far too high.", "search": "Paths were searched with the potential PET-MAD (PET-MAD-S 1.6, learned from r²SCAN without spin), with D3(BJ) added. From 12 choices of reacting atoms it relaxed 224 poses with the bonds half made, tried to climb from 37 of them to saddles, and drove the bonds from 20 other starts, and found 26 paths, repeats included. The choices were of these sorts: at the grafted Ta, with the molecule's hydrogen going straight to the Cl; at the grafted Ta, with the molecule's proton passed on by an OH bonded to one Si; at the grafted Ta, with the molecule's proton passed on by an OH bonded to one Si and one Ta. A second learned potential made 191 further searches for saddles and relaxed 200 poses of the adsorbed gas. The path that is given began as the second potential's proposal. 5 of the lowest paths were then tried in DFT. The record gives one that runs downhill from the gas if there is one, and otherwise the lowest, preferring those without side reactions. Each saddle has a negative curvature in DFT, and was followed down on both sides. A lower path, or another reaction altogether, may exist. Any barrier between the gas and the path's start wasn't searched for in DFT.", "zero_point_terms": "They are harmonic, from the vibrations of 14 atoms at and around the reacting bonds, with all the others held. Each is for r²SCAN+rVV10's own states, and needn't suit a method whose value is between others.", "warnings": "The optimiser's points go through the program's interface for dynamics, which can warn of a trajectory's energy whenever the search jumps to an unrelated structure. A real change of electronic state at a given structure shows against its single point, and is then listed as a doubt."}, "known_errors": ["This sort of step missed our check against measurements. Against 4 measured apparent activation energies, of silanes with silica's OH and of water with Al–CH₃, with zero-point terms added, r²SCAN+rVV10 was off by 0.27 eV on average (31% of their mean size), and too low in 2. On the same structures the error was 0.26 eV (30%) in HSE06-D3(BJ), 0.28 eV (33%) in rev-vdW-DF2, 0.48 eV (56%) in RPBE. Of 5 differences over 0.3 eV between those cases, r²SCAN+rVV10 had the right sign in 3, and was off by 0.45 eV (55%) on average. One reference was measured in supercritical CO₂, and one is our slope through two measured rates. No barrier of a metal precursor, or on a nitride, was checked. As a rough test of energies, one molecule's ligand exchanges in r²SCAN+rVV10 released this share of a whole cycle's measured heat, which includes the film's condensation: 72% for Al₂O₃.", "In 97 random steps of this kind, searched with one potential, a second search with twice the tries found a path more than 0.1 eV lower, or one with no barrier, in 16, where barriers averaged 0.9 eV. Three slower ones hadn't ended, and neither search can find a mechanism that wasn't among its routes.", "On our structures, mostly of non-metals, VASP's single points repeated 133 of r²SCAN+rVV10's barriers to 0.008 eV on average (1% of their mean size), and 159 reaction energies to 0.012 eV (1%). A finer k-mesh moved such values by under 0.01 eV on average (under 1%), and by 0.17 eV at most.", "Energies are electronic ones, extrapolated to no smearing, with no zero-point, thermal or entropy terms and no spin–orbit coupling. They hold for this slab and coverage, and the slab's size wasn't varied for this case."], "doubts": ["Some of these results are doubtful; see the notes after them."], "reacting_bonds": {"site_and_mechanism": "at the grafted Ta, with the molecule's proton passed on by an OH bonded to one Si", "bonds_to_form": ["Ta112–O117", "H118–O105", "H109–Cl115"], "bonds_to_break": ["O117–H118", "O105–H109"], "bonds_free_to_break_or_stay": ["Ta112–Cl115"]}, "outcome": "One saddle was found on the path. The path's largest rise is from intermediate 1 to the products apart.", "values": [{"quantity": "barrier", "definition": "The energy of the saddle less that of intermediate 1.", "eV": {"r²SCAN+rVV10": 1.04, "HSE06-D3(BJ)": 1.01, "rev-vdW-DF2": 0.91, "RPBE": 0.76, "ωB97M-V": 1.08}, "agreement": "The slab's 4 methods with dispersion span 0.17 eV, or 16% of r²SCAN+rVV10's value.", "zero_point_term_to_add_eV": {"r²SCAN+rVV10": -0.14}}, {"quantity": "saddle's energy from the gas", "definition": "The energy of the saddle less that of the reactants apart. It's negative where the saddle lies below the gas's level.", "eV": {"r²SCAN+rVV10": -0.2, "HSE06-D3(BJ)": -0.22, "rev-vdW-DF2": -0.22, "RPBE": -0.16, "ωB97M-V": -0.09}, "agreement": "The slab's 4 methods with dispersion agree on the sign, and span 0.13 eV, or 65% of r²SCAN+rVV10's value. RPBE, without dispersion, has the same sign as r²SCAN+rVV10.", "zero_point_term_to_add_eV": {"r²SCAN+rVV10": -0.03}}, {"quantity": "reverse barrier", "definition": "The energy of the saddle less that of the path's end.", "eV": {"r²SCAN+rVV10": 0.17, "HSE06-D3(BJ)": 0.19, "rev-vdW-DF2": 0.17, "RPBE": 0.15, "ωB97M-V": 0.21}, "agreement": "The slab's 4 methods with dispersion span 0.04 eV, or 24% of r²SCAN+rVV10's value.", "zero_point_term_to_add_eV": {"r²SCAN+rVV10": -0.01}}, {"quantity": "largest rise", "definition": "Each method's own largest rise from one state to a later one, between the reactants and the products, among the states that it calculated. In r²SCAN+rVV10 it's from intermediate 1 to the products apart.", "eV": {"r²SCAN+rVV10": 1.31, "HSE06-D3(BJ)": 1.26, "rev-vdW-DF2": 1.14, "RPBE": 0.76, "ωB97M-V": 1.26}, "agreement": "The slab's 4 methods with dispersion span 0.17 eV, or 13% of r²SCAN+rVV10's value.", "zero_point_term_to_add_eV": {"r²SCAN+rVV10": -0.2}}, {"quantity": "adsorption energy", "definition": "The energy of intermediate 1 less that of the reactants apart. It's negative where the gas binds. The value includes a change of the surface's own, in which O104–Ta112 parted. Only places near the reacting sites were searched.", "eV": {"r²SCAN+rVV10": -1.23, "HSE06-D3(BJ)": -1.23, "rev-vdW-DF2": -1.13, "RPBE": -0.92, "ωB97M-V": -1.17}, "agreement": "The slab's 4 methods with dispersion agree on the sign, and span 0.10 eV, or 8% of r²SCAN+rVV10's value. RPBE, without dispersion, has the same sign as r²SCAN+rVV10.", "zero_point_term_to_add_eV": {"r²SCAN+rVV10": 0.11}}, {"quantity": "reaction energy", "definition": "The energy of the products apart less that of the reactants apart. It's negative where the step releases energy. The surface after was relaxed from this path's end, and may not be in its lowest form.", "eV": {"r²SCAN+rVV10": 0.07, "HSE06-D3(BJ)": 0.03, "rev-vdW-DF2": 0.01, "RPBE": -0.26, "ωB97M-V": 0.09}, "agreement": "The slab's 4 methods with dispersion agree on the sign, and span 0.08 eV. RPBE, without dispersion, has the opposite sign to r²SCAN+rVV10.", "zero_point_term_to_add_eV": {"r²SCAN+rVV10": -0.09}}, {"quantity": "reaction energy to the lowest product found", "definition": "The same equation's energy, to the lowest product found, which DFT relaxed from a like state that this or another case had reached on the same face. This case's series take this value. In it Ta112 is bonded to O117, O98, Cl113, Cl116, Cl114 and O104; O117 is bonded to H119 and Ta112.", "eV": {"r²SCAN+rVV10": -0.27, "HSE06-D3(BJ)": -0.22, "rev-vdW-DF2": -0.26, "RPBE": -0.31, "ωB97M-V": -0.28}, "agreement": "The slab's 4 methods with dispersion agree on the sign, and span 0.06 eV, or 22% of r²SCAN+rVV10's value. RPBE, without dispersion, has the same sign as r²SCAN+rVV10."}, {"quantity": "reaction energy before anything leaves", "definition": "The energy of the path's end less that of the reactants apart.", "eV": {"r²SCAN+rVV10": -0.37, "HSE06-D3(BJ)": -0.41, "rev-vdW-DF2": -0.38, "RPBE": -0.31, "ωB97M-V": -0.31}, "agreement": "The slab's 4 methods with dispersion agree on the sign, and span 0.10 eV, or 27% of r²SCAN+rVV10's value. RPBE, without dispersion, has the same sign as r²SCAN+rVV10.", "zero_point_term_to_add_eV": {"r²SCAN+rVV10": -0.02}}, {"quantity": "desorption energy of what leaves", "definition": "The energy of the products apart less that of the path's end. It includes the surface's relaxation afterwards, and no barrier to it was searched for.", "eV": {"r²SCAN+rVV10": 0.44, "HSE06-D3(BJ)": 0.44, "rev-vdW-DF2": 0.39, "RPBE": 0.05, "ωB97M-V": 0.39}, "agreement": "The slab's 4 methods with dispersion agree on the sign, and span 0.05 eV, or 11% of r²SCAN+rVV10's value. RPBE, without dispersion, has the same sign as r²SCAN+rVV10.", "zero_point_term_to_add_eV": {"r²SCAN+rVV10": -0.07}}], "rate_constants": {"about": "log₁₀ of rates in s⁻¹ over one saddle at one site, by harmonic transition-state theory. Each takes its method's energies, and r²SCAN+rVV10's quantum vibrations of the atoms that the zero-point terms cover, with those under 50 cm⁻¹ raised to that. The spread is that of the methods with dispersion. It isn't the whole error, since tunnelling, other paths, anharmonic motion and the other atoms' entropy are left out. None is given where a barrier is too low for the theory, or from a molecule that the method binds by under 3kT. They haven't been checked against measurements, and aren't rates of growth or etching.", "tables": [{"of": "From the gas over the saddle. It's for a free site and an ideal gas at 1 Torr, and holds while adsorbed molecules mostly desorb again. None is given where they would mostly fill the site. The products lie above this saddle, so the whole step can be far slower.", "rates": [{"celsius": 300, "log10_per_second": {"r²SCAN+rVV10": 4.7, "HSE06-D3(BJ)": 4.9, "rev-vdW-DF2": 4.8, "RPBE": 4.4, "ωB97M-V": 3.8}, "spread_in_decades": 1.1}, {"celsius": 400, "log10_per_second": {"r²SCAN+rVV10": 4.4, "HSE06-D3(BJ)": 4.6, "rev-vdW-DF2": 4.5, "RPBE": 4.1, "ωB97M-V": 3.6}, "spread_in_decades": 1.0}]}, {"of": "From intermediate 1 over the saddle. The molecule can desorb instead, so this doesn't rank gases by how readily they react. The products lie above this saddle, so the whole step can be far slower.", "rates": [{"celsius": 100, "log10_per_second": {"r²SCAN+rVV10": 0.8, "HSE06-D3(BJ)": 1.2, "rev-vdW-DF2": 2.4, "RPBE": 4.6, "ωB97M-V": 0.2}, "spread_in_decades": 2.2}, {"celsius": 200, "log10_per_second": {"r²SCAN+rVV10": 3.4, "HSE06-D3(BJ)": 3.7, "rev-vdW-DF2": 4.7, "RPBE": 6.4, "ωB97M-V": 3.0}, "spread_in_decades": 1.7}, {"celsius": 300, "log10_per_second": {"r²SCAN+rVV10": 5.1, "HSE06-D3(BJ)": 5.4, "rev-vdW-DF2": 6.2, "RPBE": 7.6, "ωB97M-V": 4.7}, "spread_in_decades": 1.5}, {"celsius": 400, "log10_per_second": {"r²SCAN+rVV10": 6.3, "HSE06-D3(BJ)": 6.5, "rev-vdW-DF2": 7.2, "RPBE": 8.4, "ωB97M-V": 6.0}, "spread_in_decades": 1.2}]}, {"of": "Backwards from the path's end over the saddle. The molecule can desorb instead, so this doesn't rank gases by how readily they react.", "rates": [{"celsius": 100, "log10_per_second": {"r²SCAN+rVV10": 9.9, "HSE06-D3(BJ)": 9.6, "rev-vdW-DF2": 9.9, "RPBE": null, "ωB97M-V": 9.3}, "spread_in_decades": 0.6}, {"celsius": 200, "log10_per_second": {"r²SCAN+rVV10": 10.3, "HSE06-D3(BJ)": 10.1, "rev-vdW-DF2": 10.3, "RPBE": null, "ωB97M-V": 9.8}, "spread_in_decades": 0.5}, {"celsius": 300, "log10_per_second": {"r²SCAN+rVV10": 10.6, "HSE06-D3(BJ)": 10.5, "rev-vdW-DF2": 10.6, "RPBE": null, "ωB97M-V": 10.2}, "spread_in_decades": 0.4}, {"celsius": 400, "log10_per_second": {"r²SCAN+rVV10": 10.8, "HSE06-D3(BJ)": 10.7, "rev-vdW-DF2": 10.8, "RPBE": null, "ωB97M-V": 10.5}, "spread_in_decades": 0.3}]}]}, "notes": ["Where two minima follow each other on the path, the saddle between them wasn't located. They can differ in conformation or in bonding."], "states": {"about": "All of these are r²SCAN+rVV10's, unless a key names another method. An atom's number is its place in the cell, and a bonded neighbour is any atom within about 1.3 times the sum of the covalent radii, which at a saddle can be a mere contact. Energies count from the surface before the step, with any arriving gas far away. An imaginary wavenumber is from DFT's curvature along a direction that the optimiser's model gave, so its size is a lower limit. Stiff vibrations are the harmonic ones above 1300 cm⁻¹, of the atoms around the reacting bonds alone. A slab's gap and edges are those of the whole thin slab at its k-points, surface states and underside included, so they aren't the material's own. Where a molecule has no bound empty level, its LUMO is a state of its box. The dipole is the whole cell's, and is positive where its positive end is on top.", "in_order": [{"state": "the surface before the step", "is": "a minimum", "lengths_Å": {"H109–Cl115": 2.15, "O105–H109": 0.97, "Ta112–Cl115": 2.36}, "stiff_vibrations_per_cm": [3541, 3635], "bonded_neighbours_Å": {"O105": "H109 0.97, Si82 1.62", "H109": "O105 0.97", "Ta112": "O98 1.90, O104 2.34, Cl113 2.26, Cl116 2.33, Cl115 2.36, Cl114 2.37", "Cl115": "Ta112 2.36"}, "bader_charges_e": {"O105": -1.47, "H109": 0.62, "Ta112": 2.75, "Cl115": -0.57}, "gap_eV": {"r²SCAN+rVV10": 3.36, "HSE06-D3(BJ)": 4.29}, "band_edges_from_the_vacuum_eV": {"r²SCAN+rVV10": {"highest_filled": -7.96, "lowest_empty": -4.6}, "HSE06-D3(BJ)": {"highest_filled": -8.59, "lowest_empty": -4.3}}, "dipole_e_Å": -0.39}, {"state": "the arriving gas", "is": "a molecule of H₂O", "lengths_Å": {"O117–H118": 0.96}, "stiff_vibrations_per_cm": [1642, 3811, 3913], "bonded_neighbours_Å": {"O117": "H118 0.96, H119 0.96", "H118": "O117 0.96"}, "bader_charges_e": {"O117": -1.13, "H118": 0.57}, "homo_lumo_gap_eV": {"r²SCAN+rVV10": 7.22, "HSE06-D3(BJ)": 7.97}}, {"state": "the path's start", "is": "a minimum", "energy_eV": -1.23, "lengths_Å": {"Ta112–O117": 2.18, "H118–O105": 1.62, "H109–Cl115": 2.36, "O117–H118": 1.0, "O105–H109": 0.97, "Ta112–Cl115": 2.42}, "other_bonds_since_the_reactants": "O104–Ta112 parted"}, {"state": "intermediate 1", "is": "a minimum", "energy_eV": -1.23, "lengths_Å": {"Ta112–O117": 2.18, "H118–O105": 1.61, "H109–Cl115": 2.33, "O117–H118": 1.0, "O105–H109": 0.97, "Ta112–Cl115": 2.42}, "stiff_vibrations_per_cm": [1685, 3107, 3653, 3659, 3680], "bonded_neighbours_Å": {"O105": "H109 0.97, Si82 1.64", "H109": "O105 0.97", "Ta112": "O98 1.91, O117 2.18, Cl114 2.29, Cl113 2.31, Cl116 2.33, Cl115 2.42", "Cl115": "Ta112 2.42", "O117": "H119 0.97, H118 1.00, Ta112 2.18", "H118": "O117 1.00"}, "bader_charges_e": {"O105": -1.44, "H109": 0.63, "Ta112": 2.79, "Cl115": -0.62, "O117": -1.26, "H118": 0.67}, "gap_eV": {"r²SCAN+rVV10": 3.54, "HSE06-D3(BJ)": 4.46}, "dipole_e_Å": -0.49, "other_bonds_since_the_reactants": "O104–Ta112 parted"}, {"state": "the saddle", "is": "a saddle", "energy_eV": -0.2, "lengths_Å": {"Ta112–O117": 1.9, "H118–O105": 0.98, "H109–Cl115": 1.34, "O117–H118": 1.68, "O105–H109": 1.59, "Ta112–Cl115": 3.73}, "angles_deg": {"H118–O117–Ta112": 128, "Cl115–Ta112–O117": 71, "O117–H118–O105": 168, "H109–O105–H118": 96, "O105–H109–Cl115": 164, "Ta112–Cl115–H109": 82}, "imaginary_wavenumber_per_cm": 46, "stiff_vibrations_per_cm": [2149, 3325, 3491, 3701], "bonded_neighbours_Å": {"O105": "H118 0.98, Si82 1.62", "H109": "Cl115 1.34", "Ta112": "O117 1.90, O98 1.91, Cl113 2.25, Cl114 2.31, Cl116 2.33", "Cl115": "H109 1.34", "O117": "H119 0.98, Ta112 1.90", "H118": "O105 0.98"}, "bader_charges_e": {"O105": -1.46, "H109": 0.44, "Ta112": 2.79, "Cl115": -0.47, "O117": -1.23, "H118": 0.66}, "gap_eV": {"r²SCAN+rVV10": 4.01, "HSE06-D3(BJ)": 4.97}, "dipole_e_Å": -0.52, "other_bonds_since_the_reactants": "O104–Ta112 parted"}, {"state": "the path's end", "is": "a minimum", "energy_eV": -0.37, "lengths_Å": {"Ta112–O117": 1.86, "H118–O105": 0.97, "H109–Cl115": 1.31, "O117–H118": 1.79, "O105–H109": 1.8, "Ta112–Cl115": 5.06}, "stiff_vibrations_per_cm": [2532, 3172, 3549, 3766], "bonded_neighbours_Å": {"O105": "H118 0.97, Si82 1.62", "H109": "Cl115 1.31", "Ta112": "O117 1.86, O98 1.92, Cl114 2.28, Cl113 2.30, Cl116 2.34", "Cl115": "H109 1.31", "O117": "H119 0.99, Ta112 1.86", "H118": "O105 0.97"}, "bader_charges_e": {"O105": -1.47, "H109": 0.39, "Ta112": 2.78, "Cl115": -0.41, "O117": -1.21, "H118": 0.64}, "gap_eV": {"r²SCAN+rVV10": 4.02, "HSE06-D3(BJ)": 4.97}, "dipole_e_Å": -0.45, "other_bonds_since_the_reactants": "O104–Ta112 parted"}, {"state": "the surface after the step", "is": "a minimum", "lengths_Å": {"Ta112–O117": 1.83, "H118–O105": 0.96, "O117–H118": 1.94}, "stiff_vibrations_per_cm": [2983, 3690, 3763], "bonded_neighbours_Å": {"O105": "H118 0.96, Si82 1.61", "Ta112": "O117 1.83, O98 1.91, Cl113 2.30, Cl114 2.33, Cl116 2.33", "O117": "H119 1.00, Ta112 1.83", "H118": "O105 0.96"}, "bader_charges_e": {"O105": -1.46, "Ta112": 2.79, "O117": -1.2, "H118": 0.62}, "gap_eV": {"r²SCAN+rVV10": 3.96, "HSE06-D3(BJ)": 4.9}, "band_edges_from_the_vacuum_eV": {"r²SCAN+rVV10": {"highest_filled": -7.97, "lowest_empty": -4.01}, "HSE06-D3(BJ)": {"highest_filled": -8.6, "lowest_empty": -3.7}}, "dipole_e_Å": -0.42, "other_bonds_since_the_reactants": "O104–Ta112 parted"}, {"state": "the leaving gas", "is": "a molecule of HCl", "lengths_Å": {"H109–Cl115": 1.28}, "stiff_vibrations_per_cm": [2970], "bonded_neighbours_Å": {"H109": "Cl115 1.28", "Cl115": "H109 1.28"}, "bader_charges_e": {"H109": 0.29, "Cl115": -0.29}, "homo_lumo_gap_eV": {"r²SCAN+rVV10": 7.77, "HSE06-D3(BJ)": 8.29}}]}, "structures": {"about": "Positions in Å of the reacting groups and the atoms that hold them, with the vacuum along +z. The slab is periodic in its plane, so two bonded atoms may be printed a cell apart. The minima and saddles are r²SCAN+rVV10's.", "the path's start": "Si82 3.46 2.79 12.79; O98 3.32 -1.53 13.86; O105 3.28 2.20 14.30; H109 4.09 1.96 14.77; Ta112 3.01 -1.53 15.74; Cl113 0.97 -2.57 15.45; Cl114 4.34 -3.38 16.00; Cl115 4.79 0.08 16.01; Cl116 2.59 -1.30 18.02; O117 1.87 0.29 15.40; H118 2.34 1.06 14.96; H119 0.96 0.31 15.06", "the saddle": "Si82 3.47 2.81 12.79; O98 3.23 -1.63 13.91; O105 3.39 2.23 14.31; H109 4.60 1.66 15.17; Ta112 2.56 -1.49 15.70; Cl113 1.05 -3.12 15.38; Cl114 4.55 -2.39 16.44; Cl115 5.35 0.96 16.04; Cl116 1.92 -1.13 17.91; O117 1.91 0.24 15.25; H118 2.76 1.52 14.57; H119 1.02 0.56 15.02", "the path's end": "Si82 3.48 2.74 12.81; O98 3.21 -1.55 13.88; O105 3.47 2.17 14.33; H109 5.11 1.94 15.04; Ta112 2.41 -1.40 15.61; Cl113 1.49 -3.47 15.20; Cl114 4.45 -1.21 16.62; Cl115 6.34 1.79 15.48; Cl116 1.29 -1.43 17.66; O117 1.67 0.25 15.18; H118 2.82 1.50 14.61; H119 0.85 0.68 14.81"}, "notes_on_the_results": {"doubts": ["Another proposed path, which might be lower, came to nothing in DFT. The path has a hump, at which no saddle was found."]}, "run_times": ["search for the lowest product with the learned potential PET-MAD and D3(BJ), 2 runs (118 to 119 atoms): 297 to 547 s each on 16 vCPUs (AMD EPYC, Intel Xeon).", "first guesses at the step's saddles with the learned potential PET-MAD and D3(BJ), 2 runs (118 to 119 atoms): 341 to 343 s each on 16 vCPUs (AMD EPYC, Intel Xeon).", "relaxations with a learned potential, and not DFT, 3 runs (116 to 119 atoms): 34 to 58 s each on one shared H100.", "checks of the proposed structures with the learned potential PET-MAD and D3(BJ), 3 runs (118 to 119 atoms): 33 to 406 s each on 8 vCPUs (AMD EPYC).", "r²SCAN+rVV10 relaxation in our DFT code, with the learned potential PET-MAD choosing the steps, 18 runs (112 to 119 atoms): 32 to 184 s each on 16 vCPUs (AMD EPYC, AMD EPYC 9755, Intel Xeon).", "r²SCAN+rVV10 single point in our DFT code, with a search for lower electronic states, 22 runs (112 to 119 atoms): 43 to 198 s each on 16 vCPUs (AMD EPYC, AMD EPYC 9755, Intel Xeon).", "r²SCAN+rVV10 relaxation of a molecule in our DFT code, with the learned potential PET-MAD choosing the steps, 3 runs (2 to 6 atoms): 12 to 17 s each on 8 vCPUs (AMD EPYC).", "r²SCAN+rVV10 single point of a molecule in our DFT code, with a search for lower electronic states, 3 runs (2 to 6 atoms): 15 to 27 s each on 8 vCPUs (AMD EPYC, Intel Xeon).", "search for the step's paths with the learned potential PET-MAD and D3(BJ) (119 atoms): 6,917 s on 16 vCPUs (AMD EPYC).", "searches for saddles and their ends with a learned potential, and not DFT, 3 runs (119 atoms): 29 to 328 s each on one shared H100.", "turning groups about their bonds, with no energies: 2 s on 4 vCPUs (AMD EPYC).", "r²SCAN+rVV10 search for saddles and their ends in our DFT code, with the learned potential PET-MAD choosing the steps (119 atoms): 6,786 s on 16 vCPUs (AMD EPYC).", "rev-vdW-DF2 single point in our DFT code, with a search for lower electronic states, 2 runs (116 to 117 atoms): 56 to 91 s each on 16 vCPUs (AMD EPYC, AMD EPYC 9755).", "RPBE single point in our DFT code, with a search for lower electronic states, 2 runs (116 to 117 atoms): 28 to 71 s each on 16 vCPUs (AMD EPYC, AMD EPYC 9755).", "HSE06-D3(BJ) single point in our DFT code, with a search for lower electronic states (117 atoms): 19 s on one H100.", "ωB97M-V single point in our DFT code, with a search for lower electronic states (117 atoms): 43 s on one H100.", "rev-vdW-DF2 single point of a molecule in our DFT code, with a search for lower electronic states, 2 runs (2 to 3 atoms): 11 to 18 s each on 8 vCPUs (AMD EPYC).", "RPBE single point of a molecule in our DFT code, with a search for lower electronic states, 2 runs (2 to 3 atoms): 6 to 11 s each on 8 vCPUs (AMD EPYC).", "HSE06-D3(BJ) single point of a molecule in our DFT code, with a search for lower electronic states, 2 runs (2 to 3 atoms): 12 to 17 s each on 8 vCPUs (AMD EPYC).", "ωB97M-V single point of a molecule in our DFT code, with a search for lower electronic states, 2 runs (2 to 3 atoms): 34 to 45 s each on 8 vCPUs (AMD EPYC).", "HSE06-D3(BJ) single point in our DFT code, with a search for lower electronic states (116 atoms): 18 s on one H200.", "ωB97M-V single point in our DFT code, with a search for lower electronic states (116 atoms): 27 s on one H200.", "rev-vdW-DF2 single points on 4 structures in our DFT code, with a search for lower electronic states (119 atoms): 137 s on 16 vCPUs (AMD EPYC).", "RPBE single points on 4 structures in our DFT code, with a search for lower electronic states (119 atoms): 158 s on 16 vCPUs (AMD EPYC).", "HSE06-D3(BJ) single points on 4 structures in our DFT code, with a search for lower electronic states (119 atoms): 45 s on one H200.", "ωB97M-V single points on 4 structures in our DFT code, with a search for lower electronic states (119 atoms): 140 s on one H200.", "r²SCAN+rVV10 force constants by finite differences in our DFT code, 5 runs (116 to 119 atoms): 575 to 947 s each on 16 vCPUs (AMD EPYC, Intel Xeon).", "r²SCAN+rVV10 force constants by finite differences in our DFT code, 2 runs (2 to 3 atoms): 35 to 39 s each on 8 vCPUs (AMD EPYC)."]}